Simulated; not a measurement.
{"formula": "Mg2ZrSnO6", "space_group": "R3", "property": "Seebeck coefficient against doping and temperature", "of": {"carriers": "electrons"}, "method": {"name": "Boltzmann equation at a constant relaxation time, on HSE06's bands with spin–orbit coupling, as our own script fitted them to its levels and r²SCAN's", "program": "The DFT code and BoltzTraP2 26.3.1", "known_error": "In our only tests with gaps over 1 eV in r²SCAN, on three oxides and TiCoSb, whose gaps reach 2.2 eV, it fell short of all 14 measured coefficients, typically by a third."}, "notes": ["BoltzTraP2 interpolated the bands from 217 k-points that symmetry leaves distinct, and misses further points near the edges by about 2 meV.", "Each mass is that of one parabolic band with as many electrons and the same conductivity or Seebeck coefficient.", "The values without an axis are for grains of all orientations side by side.", "While one sign of carrier conducts, the coefficient depends on how the relaxation time changes with energy, and not on its length. The second set of values has scattering in proportion to the density of states, which in doped crystals missed measurements by more, nearly always falling short, and sometimes had the wrong sign.", "Doping only moves the Fermi level in the static crystal's bands, which is crude at 10²¹ per cm³. Phonon drag and polarons are left out, and whether the crystal can be so doped or so heated isn't calculated.", "The remaining notes are on the crystal's structure and ground state.", "The gap in r²SCAN is typically 20 to 30% too narrow, by our tests."], "values": {"net_doping_per_cm3": [1e+18, 1e+19, 1e+20, 1e+21], "seebeck_coefficient_microvolt_per_K": {"300 K": [-400, -211, -87, -62], "600 K": [-539, -347, -195, -110], "900 K": [-654, -458, -278, -143]}, "seebeck_coefficient_with_scattering_by_density_of_states_microvolt_per_K": {"300 K": [-345, -160, -15, -2], "600 K": [-440, -245, -69, 19], "900 K": [-517, -320, -133, 1]}, "seebeck_coefficient_by_axis_microvolt_per_K": {"a": {"300 K": [-400, -211, -86, -61], "600 K": [-537, -344, -191, -108], "900 K": [-650, -454, -275, -141]}, "c": {"300 K": [-399, -210, -91, -65], "600 K": [-545, -353, -204, -113], "900 K": [-662, -466, -287, -146]}}, "conductivity_over_relaxation_time_1e18_per_ohm_m_s": {"300 K": [0.057, 0.56, 4.9, 28], "600 K": [0.046, 0.46, 3.9, 25], "900 K": [0.033, 0.33, 3.0, 22]}, "conductivity_over_relaxation_time_by_axis_1e18_per_ohm_m_s": {"a": {"300 K": [0.062, 0.61, 5.3, 29], "600 K": [0.05, 0.49, 4.2, 26], "900 K": [0.035, 0.35, 3.2, 22]}, "c": {"300 K": [0.047, 0.46, 4.0, 26], "600 K": [0.039, 0.38, 3.3, 23], "900 K": [0.028, 0.28, 2.6, 20]}}, "fermi_level_above_the_conduction_band_bottom_eV": {"300 K": [-0.05, 0.02, 0.14, 0.3], "600 K": [-0.18, -0.06, 0.09, 0.28], "900 K": [-0.35, -0.17, 0.01, 0.24]}, "conductivity_mass_in_electron_masses": {"300 K": [0.49, 0.5, 0.58, 1.0], "600 K": [0.61, 0.62, 0.71, 1.1], "900 K": [0.85, 0.86, 0.94, 1.3]}, "seebeck_mass_in_electron_masses": {"300 K": [0.48, 0.49, 0.66, 2.1], "600 K": [0.71, 0.74, 0.99, 2.0], "900 K": [1.2, 1.2, 1.3, 1.9]}, "highest_power_factor_over_relaxation_time_1e10_W_per_m_K2_s": {"300 K": 11, "600 K": 30, "900 K": 44}, "doping_at_that_power_factor_per_cm3": {"300 K": 8e+20, "600 K": 9e+20, "900 K": 1e+21}, "seebeck_coefficient_at_that_power_factor_microvolt_per_K": {"300 K": -70, "600 K": -113, "900 K": -145}, "with_a_coefficient_of_at_least_100_microvolt_per_K": {"highest_power_factor_over_relaxation_time_1e10_W_per_m_K2_s": {"300 K": 3.1}, "doping_at_that_power_factor_per_cm3": {"300 K": 6e+19}, "seebeck_coefficient_at_that_power_factor_microvolt_per_K": {"300 K": -101}}, "gap_of_these_bands_eV": 5.82}, "structure": {"cell": {"a": 5.262, "c": 14.176}, "sites": [["Mg", "3a", 0, 0, 0], ["Mg", "3a", 0, 0, 0.4961], ["Zr", "3a", 0, 0, 0.2098], ["Sn", "3a", 0, 0, 0.7063], ["O", "9b", 0.0338, 0.3601, 0.7713], ["O", "9b", 0.0349, 0.6695, 0.2725]], "relaxed_in": "r²SCAN", "starting_structure": "a calculated one from the Alexandria database"}, "ground_state": {"method": "r²SCAN", "program": "dft", "energy_above_hull_meV_per_atom": 35, "magnetic_order": "none"}, "notes_on_the_results": {"notes": ["The bands are r²SCAN's, corrected by a fit to HSE06's own levels at 44 k-points. Near the edges the fit misses a point that is left out of it by about 4 meV, on average.", "The bands have a gap of 5.82 eV, against a gap of 4.80 eV in r²SCAN with spin–orbit coupling.", "Within 0.3 eV of their bottom, the conduction bands have minima at Γ (one valley) and at the zone-boundary point k = (0, 0.5, 1) (3 valleys, 0.20 eV higher). Here k is in the reciprocal axes of the conventional cell. Valleys with a barrier of under 15 meV between them count as one.", "The highest power factor is sought among the dopings of 10¹⁷ to 10²¹ per cm³ that give the coefficient the carriers' own sign, and leave the Fermi level within 0.5 eV of the gap. At 300 K its coefficient is under 100 μV/K in size, so the carriers' own conduction of heat would leave a poor thermoelectric."]}, "run_times": {"this_property": ["r²SCAN+SOC single point with band energies, 6 runs (10 atoms, 98 k-points): from 7 s (bands at 8 k-points) to 23 s (bands at 86 k-points) on 16 vCPUs (Intel Xeon), summing to 91 s.", "Gaussian-process model of a hybrid's correction to the bands, 3 runs: 2 to 3 s each on 4 vCPUs (AMD EPYC), summing to 7 s.", "HSE06+SOC single point with band energies, 2 runs (10 atoms, 50 k-points, light settings): 1.7 min (bands at 15 k-points) and 3.0 min (bands at 19 k-points) on 16 vCPUs (Intel Xeon).", "BoltzTraP2, band interpolation and Boltzmann transport (10 atoms, 18 bands, 217 irreducible k-points): 12 s on 4 vCPUs (AMD EPYC).", "BoltzTraP2, band interpolation and search for valleys (10 atoms, 18 bands, 217 irreducible k-points): 5 s on 4 vCPUs (AMD EPYC).", "Together these used 1.7 vCPU-hours."]}}